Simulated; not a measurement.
{"material": "amorphous Sb₄₀Se₃₃Te₂₇", "family": "selector and phase-change alloys", "design": {"base": "Te", "second": "Sb", "second_percent": 40, "third": "Se", "third_percent": 33, "fourth": null, "fourth_percent": 0}, "nominal_atomic_percent": {"Sb": 40.0, "Se": 33.0, "Te": 27.0}, "method": "One cell of this glass, which learned potentials quenched from the melt and DFT then relaxed. One cell's values scatter about the glass's. The melts were cooled under a load, which was chosen to bring six trial glasses near their measured densities. So fast a quench leaves more disorder than a real glass has, and the composition may really crystallise or unmix. VASP then calculated the cells in r²SCAN+rVV10 at one k-point, without spin. A cell counts as relaxed if no force is over 0.15 eV/Å. A learned potential proposes how the ions follow a strain or a field, and directions in which it slides are pinned. That can leave one cell's modulus a fifth too high. The moduli are Voigt's averages, an upper bound. Neighbours are counted within 0.4 Å of the sum of their covalent radii but not across four-membered rings, and their means are over the atoms. The mean bond length averages each kind of bond's median. The formation energy is from the elements' crystals and molecules, whose runs had their own cutoff and k-meshes, with no correction. The electrons' responses are plain r²SCAN's. The spectrum is of independent electrons on a finer mesh, with the empty bands raised by HSE06's shift. Tauc's line is fitted where α is 100,000 to 400,000 per cm. The index is at 1550 nm, from that spectrum alone. The index leaves out the defects' absorption, below the Tauc gap or under 0.25 eV in r²SCAN. A nearly gapless cell's index can be a fifth from the others'.", "check_against_measurements": {"summary": "Against measurements on chalcogenide films and glasses, this method's mean error, and its root-mean-square error in a change, were: density 3% low and 4% (32 cases, and 1 with no value); Young's modulus 14% low and 20% (32 cases); index 7% high and 11% (18 cases); dielectric constant κ 4% high and 24% (8 cases, and 2 with no value); Tauc gap 22% low and 29% (27 cases). Over amorphous materials of all sorts, they were 1% high and 2% for 50 bond lengths, and 1% high and 13% for 53 coordination numbers. Between like materials the Tauc gap did no better than predicting no change. There were too few cases to judge dielectric constant κ. No formation energy or thermal conductivity was compared.", "properties": {"density": {"bar": "met", "least_change_taken_as_resolved": "10%"}, "Young's modulus": {"bar": "missed, with an error in a change of 20%, against a bar of 13% and 44% for predicting no change", "least_change_taken_as_resolved": "22%"}, "refractive index": {"bar": "missed, with an error in a change of 11%, against a bar of 3.5% and 22% for predicting no change", "least_change_taken_as_resolved": "13%"}, "mean bond length": {"bar": "missed, with an error in a change of 2.7% among films, against a bar of 2% and 22% for predicting no change", "least_change_taken_as_resolved": "4%"}, "mean coordination number": {"bar": "missed, with an error in a change of 13% (15% among films), against a bar of 10% and 69% for predicting no change", "least_change_taken_as_resolved": "17%"}}, "failed": {"Tauc gap, between like materials": "an error in a change of 29%, against a bar of 9% and 24% for predicting no change"}}, "atoms_in_the_cell": {"Sb": 40, "Se": 33, "Te": 27}, "density_g_per_cm3": 5.527, "youngs_modulus_gpa": 19.533, "mean_coordination": 2.62, "mean_bond_length_angstrom": 2.769, "formation_energy_ev_per_atom": -0.107, "static_dielectric_constant": 41.437, "refractive_index": 4.06, "tauc_gap_ev": 0.994, "bulk_modulus_gpa": 16.833, "shear_modulus_gpa": 7.475, "electronic_dielectric_constant": 14.51, "hse06_gap_between_levels_at_gamma_ev": 0.992, "failures": [], "structure_from_the_learned_potential": {"cubic_cell_side_angstrom": 14.735, "positions_angstrom": {"Sb": [[10.931, 2.963, 7.248], [11.685, 2.159, 3.597], [8.689, 6.206, 5.527], [0.07, 2.383, 6.952], [5.9, 9.871, 13.323], [12.045, 13.212, 12.901], [5.5, 3.638, 11.009], [1.815, 2.373, 13.015], [13.879, 6.37, 3.036], [1.906, 9.216, 1.622], [5.143, 4.112, 2.979], [9.438, 6.858, 13.639], [10.914, 10.688, 2.568], [9.543, 12.144, 10.113], [1.556, 2.738, 3.147], [5.184, 0.42, 13.954], [8.233, 1.68, 2.184], [4.776, 4.527, 8.223], [1.392, 6.578, 10.377], [12.561, 8.768, 13.595], [8.045, 8.492, 2.26], [7.811, 12.409, 0.865], [1.678, 10.092, 9.285], [5.999, 11.218, 7.653], [6.157, 0.04, 5.56], [2.863, 13.695, 7.321], [0.084, 5.859, 13.914], [0.253, 13.346, 4.278], [2.899, 6.716, 4.746], [0.162, 13.84, 0.394], [0.033, 9.926, 4.81], [2.308, 10.904, 13.515], [6.1, 0.091, 9.607], [13.461, 13.513, 8.646], [10.005, 10.131, 6.763], [5.671, 6.16, 0.154], [7.909, 7.391, 8.698], [11.378, 5.106, 10.791], [12.518, 1.702, 14.269], [8.753, 1.222, 12.44]], "Se": [[10.475, 8.223, 3.307], [5.163, 8.648, 0.825], [4.104, 1.424, 11.216], [7.083, 8.307, 6.439], [9.702, 4.4, 12.583], [14.281, 3.847, 4.289], [8.056, 5.95, 1.361], [12.271, 6.461, 0.015], [8.567, 11.671, 3.271], [4.644, 1.216, 7.368], [7.663, 2.304, 9.993], [0.893, 11.525, 7.256], [11.459, 10.841, 8.791], [14.644, 3.096, 0.172], [8.997, 9.59, 0.111], [13.452, 11.744, 14.603], [4.443, 11.982, 14.476], [8.008, 4.803, 7.601], [7.16, 3.146, 4.206], [1.795, 0.63, 4.797], [0.304, 8.398, 12.962], [13.126, 4.0, 8.197], [2.859, 9.359, 4.074], [14.072, 9.151, 2.236], [10.491, 11.24, 12.374], [14.132, 5.03, 11.475], [3.042, 1.408, 0.358], [4.245, 12.433, 9.252], [9.605, 0.596, 4.122], [10.949, 4.375, 5.071], [3.358, 3.634, 4.851], [5.389, 6.546, 3.841], [3.688, 9.295, 12.004]], "Te": [[3.674, 8.814, 7.521], [12.725, 2.222, 11.412], [6.786, 7.008, 12.404], [7.942, 13.532, 7.507], [7.351, 13.539, 12.028], [10.974, 7.947, 11.267], [9.897, 14.296, 0.258], [14.174, 11.949, 11.031], [14.356, 7.261, 5.676], [11.167, 0.14, 10.124], [7.404, 10.169, 10.113], [6.034, 14.451, 2.049], [4.875, 7.141, 9.433], [1.905, 4.717, 8.295], [10.698, 7.437, 7.275], [12.973, 14.244, 2.512], [14.285, 8.278, 9.03], [0.827, 0.619, 9.179], [2.983, 4.947, 12.861], [6.838, 2.752, 14.009], [1.699, 13.268, 11.98], [10.851, 3.436, 1.106], [2.0, 12.443, 2.139], [12.05, 11.322, 5.15], [4.571, 12.442, 5.178], [1.869, 6.146, 2.05], [12.545, 0.708, 6.255]]}}, "structure_relaxed_by_dft": {"cubic_cell_side_angstrom": 14.86, "positions_angstrom": {"Sb": [[11.183, 2.691, 7.612], [11.856, 2.495, 3.796], [8.741, 6.158, 5.673], [0.187, 2.266, 7.026], [5.758, 10.409, 13.32], [11.966, 13.397, 12.688], [5.441, 3.645, 11.068], [1.849, 2.446, 13.536], [14.177, 6.636, 2.989], [2.156, 9.632, 1.84], [5.326, 4.37, 3.033], [9.594, 6.689, 13.831], [11.252, 10.639, 2.523], [9.388, 12.191, 10.07], [1.635, 2.991, 3.23], [5.265, 0.46, 14.116], [8.493, 2.189, 2.325], [4.813, 4.571, 8.24], [1.386, 6.442, 10.503], [12.63, 8.89, 13.535], [8.311, 8.661, 2.27], [8.216, 12.588, 0.541], [1.452, 9.797, 9.299], [5.911, 11.33, 7.71], [6.091, 14.854, 5.623], [2.78, 13.705, 7.26], [0.234, 6.037, 14.067], [0.467, 13.473, 4.169], [2.965, 6.759, 4.887], [14.619, 14.431, 0.181], [0.117, 10.119, 4.901], [2.025, 10.782, 13.642], [5.836, 0.09, 9.751], [13.263, 13.34, 8.532], [10.099, 10.069, 6.568], [5.629, 6.877, 0.212], [8.026, 7.488, 8.844], [11.744, 4.433, 11.123], [12.684, 1.861, 14.54], [8.748, 1.342, 12.341]], "Se": [[10.634, 8.309, 3.555], [5.577, 9.4, 0.92], [3.925, 1.538, 11.175], [7.226, 8.354, 6.544], [10.082, 4.059, 13.019], [14.547, 4.034, 4.547], [7.816, 6.081, 1.436], [12.585, 6.659, 0.05], [8.89, 11.764, 2.98], [4.38, 1.052, 7.361], [7.475, 2.23, 9.897], [0.786, 11.3, 7.315], [11.249, 10.696, 8.852], [14.825, 3.375, 0.412], [9.526, 9.404, 0.1], [13.345, 12.208, 14.614], [4.127, 12.305, 14.205], [8.053, 4.9, 7.817], [7.241, 3.349, 4.395], [1.904, 0.709, 4.731], [0.245, 8.465, 12.755], [13.401, 3.765, 8.469], [2.912, 9.472, 4.37], [14.416, 9.295, 2.116], [10.37, 11.38, 12.383], [14.511, 4.832, 11.729], [3.305, 1.604, 0.67], [4.054, 12.472, 9.252], [9.81, 0.8, 4.072], [11.119, 4.332, 5.573], [3.544, 3.774, 4.897], [5.409, 6.824, 3.874], [3.673, 9.153, 12.367]], "Te": [[3.625, 8.666, 7.608], [13.088, 1.883, 11.802], [7.007, 7.18, 12.586], [7.82, 13.585, 7.573], [7.264, 13.736, 12.085], [11.072, 7.621, 11.486], [10.103, 14.704, 14.796], [13.944, 11.743, 10.922], [14.546, 7.444, 5.676], [11.066, 14.681, 9.721], [7.137, 10.211, 10.101], [6.345, 14.303, 1.768], [4.958, 7.115, 9.508], [1.944, 4.65, 8.359], [10.794, 7.429, 7.31], [13.235, 14.542, 2.642], [14.245, 7.925, 9.072], [0.713, 0.249, 9.158], [3.097, 4.93, 13.034], [6.917, 2.792, 13.962], [1.404, 12.939, 11.879], [10.577, 4.099, 1.804], [2.094, 12.559, 2.039], [12.207, 11.441, 5.152], [4.644, 12.555, 5.059], [2.023, 6.25, 2.152], [12.7, 0.678, 6.218]]}}, "run_times": ["melt and quench on a learned NEP in LAMMPS, and an anneal on PET-MAD-S 1.6, 6 runs (100 atoms): 908 to 1,480 s each on 4 vCPUs (AMD EPYC).", "r²SCAN+rVV10 relaxation in VASP, 6 runs (100 atoms): 555 to 1,571 s each on 16 vCPUs (AMD EPYC, Intel Xeon).", "r²SCAN response to a field in VASP, 4 runs (100 atoms): 1,823 to 2,206 s each on 16 vCPUs (AMD EPYC, Intel Xeon).", "r²SCAN+rVV10 force constants in VASP, 4 runs (100 atoms): 585 to 752 s each on 16 vCPUs (Intel Xeon).", "r²SCAN+rVV10 elastic constants in VASP, 6 runs (100 atoms): 968 to 1,129 s each on 16 vCPUs (AMD EPYC, Intel Xeon).", "HSE06 levels in VASP, 4 runs (100 atoms): 148 to 245 s each on 16 vCPUs (AMD EPYC, Intel Xeon).", "r²SCAN optical spectrum in VASP, 4 runs (100 atoms): 597 to 732 s each on 16 vCPUs (AMD EPYC, Intel Xeon)."]}